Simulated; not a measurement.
{"formula": "AgAlP2S6", "space_group": "Fdd2", "property": "point defect", "of": {"defect": "F on S's site", "site": ["S", "16b", 0.0297, 0.265, 0.6643]}, "method": {"name": "r²SCAN supercell at one k-point, searched from several starting structures in PBEsol, corrected for its size, and set against HSE06's band edges", "program": "VASP 6.6.1, with our DFT code for the band edges and the permittivity, and pydefect 0.10.1 for the correction"}, "notes": ["F₂ is taken as no richer than at 1000 K and 1 bar, and all else is at 0 K.", "The remaining notes are on the crystal's structure and ground state.", "r²SCAN puts Cu's and Ag's filled d levels too high, so such a compound's gap is typically 0.6 to 1.1 eV too narrow, and can close."], "caution": "Some of these results are doubtful; see the notes after them.", "structure": {"cell": {"a": 7.941, "b": 10.835, "c": 20.786}, "sites": [["Ag", "8a", 0, 0, 0], ["Al", "8a", 0, 0, 0.3304], ["P", "16b", 0.1132, 0.4408, 0.671], ["S", "16b", 0.0054, 0.2762, 0.8421], ["S", "16b", 0.0205, 0.2442, 0.5043], ["S", "16b", 0.0297, 0.265, 0.6643]], "relaxed_in": "r²SCAN", "starting_structure": "a guess, made by putting other elements into another crystal's structure, and relaxing or resizing it with learned potentials"}, "values": {"host_band_gap_eV": 3.16, "stable_charges": [1, -1], "transition_levels": [{"charges": "+1/-1", "above_valence_band_eV": 1.36, "below_conduction_band_eV": 1.8}], "formation_energy_with_fermi_level_at_valence_band_top_eV": {"+1": 0.45, "-1": 3.17}, "formation_energy_with_fermi_level_in_mid_gap_eV": 1.59, "growth_for_these_energies": {"favours_the_defect": "most", "chemical_potentials_from_elements_at_0_K_eV": {"F": -4.17, "S": -0.32}, "in_equilibrium_with": ["solid PS (structure by analogy)", "solid Ag₂PS₃ from the Materials Project", "solid AlF₃ from the Materials Project"]}}, "ground_state": {"method": "r²SCAN", "program": "our DFT code", "energy_above_hull_meV_per_atom": 0, "magnetic_order": "none"}, "notes_on_the_results": {"notes": ["Charges from +1 to −1 were calculated, in a supercell of 60 atoms whose images lie 10.8 Å apart. There, at one mean-value k-point, away from Γ, VASP relaxed 14 defect structures with PBEsol, and then, with r²SCAN, the best at each charge that the defect held. A relaxation stops, often at its first step in the second functional, once it is predicted to gain under 4 meV more in the first or 8 meV in the second, and that gain is counted. One that runs out of steps may have up to 50 meV left. The size correction (after Kumagai and Oba) uses a static permittivity of 7.4 to 12.9 by axis. Of three sites it is on the one that is lowest at a charge of +1, by 0.13 and 0.19 eV in PBEsol. Its other charges were started only there, and on another site its levels may differ.", "Aligned by the mean electrostatic potential, HSE06's valence-band top lies 0.50 eV below r²SCAN's, and its conduction-band bottom 0.20 eV above r²SCAN's, whose gap is 2.46 eV with the supercell's settings. Unless it is said below, a deep level stays put while those edges move, so its depth changes by that edge's shift.", "The level (+1/−1) takes more than one electron at once (negative U), and there the charge 0 lies 0.17 eV higher with its hole self-trapped (and its self-interaction taken out).", "At a charge of +1, it has 1 P at 1.59 Å, where S had 1 P at 2.02 Å, and lies 0.5 Å off the site, and one Ag atom has moved 1.4 Å away from the defect's site. At a charge of −1, it has 1 Al at 1.71 Å, where S had 1 P at 2.02 Å (of which 1 P is now 2.67 Å away), and lies 1.0 Å off the site, and one Ag atom has moved 1.2 Å away from the defect's site.", "The following capture's numbers are only for information, and aren't settled, since one of its two states is never stable. At a charge of 0 the defect can capture an electron from the conduction-band bottom, which frees 1.97 eV. The atoms then move, by 5.5 amu^½ Å in mass-weighted distance, and give 0.76 eV to phonons, so the emission peaks at 1.20 eV. Of that relaxation, 0.17 eV is the correction for the cell's size, mostly for the ions' polarisation beyond it. The motion and its forces are only those within the cell. By the forces that set off that motion, the phonons' mean energy is 40 meV, and so the Huang–Rhys factor is 19. That makes the band 0.41 eV wide at half its height in the cold, and 0.51 eV at 300 K. The two states' parabolas cross 0.47 eV up, which is the classical barrier to capture without light. Any error in HSE06's gap passes into these energies. This capture is at the level (0/−1), 1.19 eV above the valence-band top and 1.97 eV below the conduction-band bottom. That isn't among the levels above, since the state at a charge of 0 misses being stable by 0.17 eV where it comes nearest. In that state the hole traps itself. 34% of its orbital is on one P, with 31% in all on three S, 10% on one Ag and 8% on one F nearby. The P's 2 bonds to S, of 2.09 Å, shorten by 0.07 Å, and its bond to P, of 2.20 Å, lengthens by 0.01 Å. The P moves 0.26 Å relative to those neighbours.", "With the Fermi level at the valence-band top, the formation energy is 1.97 eV at a charge of 0. By these runs that charge is never stable.", "Only the nearest neighbours are listed, so longer bonds may be left out. HSE06 often makes so wide a gap too narrow, by a few tenths of an eV or, in the widest, by over 2 eV, so levels may lie further from one edge or both than is given, and one just inside the true gap may be missed. The edges' error also passes into the formation energies of charged states, and of those with a shallow or localised carrier.", "The remaining notes are on the crystal's structure and ground state.", "Only estimates put some other structures of this formula higher, so one may still be lower. They rest on stored DFT results in our DFT code's r²SCAN+rVV10, shifted by a fit to the scale of our DFT code's r²SCAN. Only the shift depends on structures that a learned potential relaxed."], "on_the_method": {"known_error": "Twenty donors' levels were 0.15 eV from measured ones on average, but the seven deeper than 0.1 eV were 0.4 off and the worst 1.4; formation energies were 0.5 eV off for Schottky and Frenkel pairs, nearly all in halides, and a like calculation of neutral oxygen vacancies was 0.8 eV off."}}, "run_times": {"this_property": ["Our DFT code, r²SCAN single point (20 atoms, 32 k-points): 20 s on 4 vCPUs (Intel Xeon).", "Our DFT code, HSE06 single point with band energies (20 atoms, 32 k-points, bands at 1 k-point): 3.0 min on 16 vCPUs (Intel Xeon).", "Our DFT code, r²SCAN single point with band energies (20 atoms, 63 k-points, bands at 4 k-points): 21 s on 4 vCPUs (Intel Xeon).", "Our DFT code, r²SCAN DFPT Γ-point phonons, permittivity and Born charges with their ground state (20 atoms, 32 k-points, further k-points of its own for the field's response): 69 s on 16 vCPUs (Intel Xeon).", "pydefect, finite-size charge corrections, 41 runs: 2 to 5 s each on 4 vCPUs (AMD EPYC), summing to 1.9 min.", "Its runs, timed or not, include those on the perfect crystal, and any on an element, but not those behind its hull of competing phases."]}}